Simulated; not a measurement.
{"material": "amorphous W₅₄P₂₂Ti₁₈Ta₆", "family": "amorphous metals", "design": {"base": "W", "second": "Ta", "second_percent": 6, "third": "Ti", "third_percent": 18, "fourth": "P", "fourth_percent": 22}, "nominal_atomic_percent": {"P": 22.0, "Ta": 6.0, "Ti": 18.0, "W": 54.0}, "method": "One cell of this glass, which learned potentials quenched from the melt and DFT then relaxed. One cell's values scatter about the glass's. So fast a quench leaves more disorder than a real glass has, and the composition may really crystallise or unmix. VASP then calculated the cells in r²SCAN at one k-point, without spin. A cell counts as relaxed if no force is over 0.15 eV/Å. For the moduli, our DFT code relaxed the atoms of this cell further, to a tolerance of 0.01 eV/Å, in r²SCAN at one k-point, at VASP's volume and with spin treated as in VASP. No atom moved by more than 0.02 Å. Our DFT code then relaxed the atoms again under each of six strains, at ±1%. A cell gives no moduli if an atom then moves by over 0.15 Å. One k-point is coarse for a metal, so a finer mesh could move the moduli either way. The moduli are Voigt's averages, an upper bound. Neighbours are counted within the mean of their solid-angle shells (but within 0.4 Å of the sum of their covalent radii for a pair of B or P with B, Si, P or Ge), and their means are over the atoms. The mean bond length averages each kind of bond's median. The formation energy is from the elements' crystals and molecules, whose runs had their own cutoff and k-meshes, with no correction.", "check_against_measurements": {"summary": "Against measurements on amorphous metals, this method's mean error, and its root-mean-square error in a change, were: density 3% high and 9% (31 cases); Young's modulus 9% low and 17% (58 cases, and 2 with no value). Over amorphous materials of all sorts, they were 1% high and 2% for 50 bond lengths, and 1% high and 13% for 53 coordination numbers. No formation energy or thermal conductivity was compared. Magnetisations were compared almost only for alloys rich in Fe, Co and Ni. The spins start parallel, so a dilute alloy can keep a moment here and really be no ferromagnet, as Co₄₅Y₅₅ did, with 0.12 T. Moduli for which DFT relaxed the atoms under strain, as here, weren't compared with measurements. In those that were, a learned potential proposed how the atoms shift, which relaxes them less fully, and so gives stiffer values. So this record's method is probably further below measured moduli, on average, than that comparison shows.", "properties": {"density": {"bar": "missed, with an error in a change of 9%, against a bar of 5.5% and 80% for predicting no change", "least_change_taken_as_resolved": "10%"}, "Young's modulus": {"bar": "unchecked", "least_change_taken_as_resolved": "22%"}}}, "atoms_in_the_cell": {"P": 22, "Ta": 6, "Ti": 18, "W": 54}, "density_g_per_cm3": 13.31, "youngs_modulus_gpa": 179.844, "mean_coordination": 11.88, "mean_bond_length_angstrom": 2.813, "formation_energy_ev_per_atom": -0.137, "bulk_modulus_gpa": 218.23, "shear_modulus_gpa": 65.991, "failures": [], "structure_from_the_learned_potential": {"cubic_cell_side_angstrom": 11.626, "positions_angstrom": {"P": [[1.562, 6.622, 10.953], [1.319, 5.957, 7.129], [4.559, 7.693, 2.33], [10.342, 3.906, 10.648], [9.212, 0.265, 2.159], [7.211, 1.817, 10.84], [2.776, 10.358, 4.025], [4.842, 7.636, 9.6], [1.093, 3.208, 4.542], [8.586, 10.466, 6.801], [11.185, 1.199, 10.025], [1.671, 10.564, 0.181], [5.216, 4.604, 11.444], [6.35, 1.137, 2.75], [7.548, 8.741, 0.508], [11.448, 9.049, 3.512], [5.486, 4.369, 3.823], [4.149, 0.599, 8.236], [3.1, 3.834, 8.912], [7.914, 3.83, 1.58], [4.34, 8.295, 6.092], [10.646, 6.991, 0.618]], "Ta": [[10.593, 5.178, 7.224], [6.148, 0.037, 9.621], [5.625, 6.803, 4.521], [11.399, 1.8, 2.692], [4.208, 11.384, 5.8], [8.747, 2.322, 3.511]], "Ti": [[1.636, 0.898, 5.034], [6.259, 2.168, 5.022], [3.546, 9.913, 1.579], [0.778, 8.477, 1.021], [2.156, 8.317, 7.117], [9.547, 9.453, 1.986], [3.933, 6.804, 0.166], [9.409, 1.997, 0.336], [5.429, 9.479, 11.113], [10.381, 6.912, 3.148], [2.613, 8.782, 10.129], [5.298, 4.962, 9.004], [4.646, 2.395, 10.329], [1.49, 3.374, 7.053], [7.57, 11.141, 4.345], [4.809, 3.037, 1.799], [10.658, 4.598, 4.181], [7.139, 7.029, 10.336]], "W": [[2.586, 1.258, 0.804], [6.038, 5.742, 1.746], [6.085, 7.1, 7.547], [10.432, 11.507, 4.574], [6.743, 9.095, 6.022], [9.821, 6.112, 10.071], [3.548, 3.115, 4.768], [8.538, 3.774, 5.974], [10.708, 9.723, 7.626], [8.743, 1.226, 6.38], [2.046, 3.345, 2.394], [7.96, 5.117, 3.596], [8.101, 11.12, 11.528], [2.047, 7.962, 3.453], [2.705, 4.274, 11.409], [3.887, 0.769, 3.164], [11.419, 7.441, 5.839], [0.176, 7.48, 8.904], [5.006, 9.458, 3.904], [9.038, 7.627, 7.906], [7.813, 4.226, 10.814], [1.519, 5.608, 4.658], [9.67, 8.897, 10.561], [4.66, 9.68, 8.207], [3.736, 5.734, 6.231], [6.112, 4.626, 6.211], [6.499, 0.128, 7.05], [1.083, 5.727, 1.613], [2.912, 6.278, 8.907], [7.579, 8.136, 3.214], [7.963, 5.201, 8.232], [0.967, 10.976, 2.56], [3.426, 11.372, 10.37], [9.79, 2.868, 8.509], [2.148, 10.91, 7.796], [8.474, 6.532, 5.618], [9.436, 9.015, 5.035], [7.539, 9.522, 8.929], [10.858, 2.445, 5.708], [3.497, 5.525, 2.939], [0.842, 10.023, 5.518], [0.518, 2.832, 0.087], [5.336, 0.582, 0.552], [7.061, 2.594, 8.243], [0.708, 4.693, 9.429], [4.457, 2.705, 7.231], [11.584, 0.713, 7.514], [10.971, 11.395, 0.405], [1.84, 1.811, 9.462], [0.403, 10.468, 9.728], [9.075, 0.193, 9.079], [6.502, 10.395, 2.008], [8.396, 6.567, 1.09], [10.243, 4.542, 1.45]]}}, "structure_relaxed_by_dft": {"cubic_cell_side_angstrom": 11.614, "positions_angstrom": {"P": [[1.585, 6.592, 10.931], [1.329, 5.92, 7.105], [4.669, 7.866, 2.434], [10.26, 3.912, 10.542], [9.227, 0.263, 2.142], [7.171, 1.782, 10.831], [2.832, 10.403, 4.096], [4.858, 7.656, 9.603], [1.068, 3.228, 4.535], [8.584, 10.433, 6.85], [11.159, 1.153, 10.069], [1.691, 10.578, 0.171], [5.243, 4.757, 11.423], [6.289, 1.06, 2.758], [7.558, 8.725, 0.488], [11.459, 9.005, 3.546], [5.486, 4.374, 3.81], [4.149, 0.591, 8.225], [3.047, 3.875, 8.911], [7.933, 3.828, 1.533], [4.367, 8.171, 6.147], [10.581, 7.068, 0.707]], "Ta": [[10.606, 5.143, 7.229], [6.164, 0.048, 9.512], [5.661, 6.797, 4.558], [11.371, 1.798, 2.654], [3.908, 0.335, 5.808], [8.734, 2.336, 3.444]], "Ti": [[1.547, 0.922, 4.894], [6.222, 2.182, 4.936], [3.542, 9.924, 1.58], [0.804, 8.476, 0.988], [2.12, 8.314, 7.075], [9.548, 9.419, 1.985], [3.904, 6.921, 0.261], [9.428, 1.956, 0.281], [5.422, 9.499, 11.082], [10.35, 6.897, 3.189], [2.613, 8.793, 10.151], [5.29, 4.921, 8.981], [4.655, 2.415, 10.339], [1.47, 3.212, 7.062], [7.647, 11.063, 4.283], [4.906, 3.088, 1.76], [10.647, 4.59, 4.151], [7.046, 6.899, 10.411]], "W": [[2.602, 1.294, 0.754], [5.953, 5.855, 1.8], [6.106, 7.025, 7.598], [10.429, 11.483, 4.505], [6.865, 8.938, 6.07], [9.824, 6.171, 10.114], [3.536, 3.176, 4.753], [8.516, 3.724, 5.934], [10.74, 9.603, 7.647], [8.662, 1.182, 6.318], [2.01, 3.381, 2.391], [7.935, 5.099, 3.58], [8.043, 11.126, 11.517], [2.108, 7.967, 3.446], [2.768, 4.298, 11.378], [3.821, 0.828, 3.045], [11.405, 7.422, 5.825], [0.195, 7.447, 8.872], [5.073, 9.574, 4.191], [9.057, 7.532, 7.932], [7.759, 4.12, 10.763], [1.518, 5.6, 4.643], [9.714, 8.943, 10.578], [4.623, 9.612, 8.124], [3.733, 5.691, 6.219], [6.104, 4.586, 6.215], [6.324, 11.59, 6.829], [1.075, 5.795, 1.607], [2.952, 6.335, 8.867], [7.563, 8.131, 3.227], [8.023, 5.121, 8.226], [1.014, 10.889, 2.586], [3.444, 11.363, 10.317], [9.889, 2.72, 8.409], [2.131, 10.95, 7.761], [8.496, 6.476, 5.607], [9.451, 9.017, 5.054], [7.548, 9.467, 8.933], [10.806, 2.401, 5.656], [3.487, 5.567, 2.967], [0.853, 10.032, 5.509], [0.454, 2.92, 0.137], [5.32, 0.53, 0.536], [7.077, 2.554, 8.282], [0.689, 4.663, 9.423], [4.48, 2.748, 7.309], [11.536, 0.695, 7.5], [10.998, 11.374, 0.462], [1.811, 1.863, 9.594], [0.424, 10.464, 9.701], [9.053, 0.103, 8.961], [6.438, 10.303, 2.031], [8.346, 6.493, 1.106], [10.275, 4.525, 1.457]]}}, "run_times": ["tight r²SCAN relaxation in our DFT code, 6 runs (100 atoms): 25 to 108 s each on 16 vCPUs (AMD EPYC, Intel Xeon).", "r²SCAN relaxations in our DFT code at a strain of each sign, 24 runs (100 atoms): 48 to 218 s each on 16 vCPUs (AMD EPYC, Intel Xeon)."]}